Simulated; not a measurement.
{"formula": "YbPO4", "space_group": "I4_1/amd", "property": "relaxed structure and ground state", "method": {"name": "revPBE", "program": "dft", "in_general": "The crystal is relaxed with density functional theory in a plane-wave PAW code, using revPBE, a GGA functional, with spin. DFT starts from a learned potential's guess (PET-MAD or PET-OMat) where that lies near the starting structure, and from the starting structure too where the guess goes far. A few collinear magnetic orders are tried wherever a moment survives, and the relaxation keeps the starting symmetry unless such an order lowers it. All this is at 0 K, for perfectly ordered crystals, without zero-point energy, spin–orbit coupling, a Hubbard U or long-range dispersion forces.", "caveats": ["The ground state's runs didn't search the filling of the open d or f shell, so a state of lower energy, perhaps with a gap, may have been missed."]}, "notes": ["Yb's 4f electrons are in the valence. Functionals often place such levels poorly, and we haven't tested revPBE on them."], "structure": {"origin_choice": 2, "cell": {"a": 7.016, "c": 6.079}, "sites": [["Yb", "4a", 0, 0.75, 0.125], ["P", "4b", 0, 0.25, 0.375], ["O", "16h", 0, 0.0764, 0.2145]], "relaxed_in": "revPBE", "starting_structure": "a measured one from the Crystallography Open Database", "before_relaxation": {"space_group": "I4_1/amd", "origin_choice": 2, "cell": {"a": 6.809, "c": 5.964}, "sites": [["Yb", "4a", 0, 0.75, 0.125], ["P", "4b", 0, 0.25, 0.375], ["O", "16h", 0, 0.074, 0.215]]}}, "values": {"volume_Å3_per_atom": 12.47, "density_g_per_cm3": 5.95, "formation_energy_eV_per_atom": -2.527, "band_gap_eV": 0.0, "magnetic_order": "ferromagnetic", "net_spin_moment_μB_per_formula_unit": 1.0, "largest_atomic_spin_moment_μB": 0.79}, "measured": ["Measured at an unlisted temperature: a = 6.809 Å and c = 5.964 Å (Ni et al., American Mineralogist 80, 21, 1995; COD 9001660). The relaxed volume is 8.2% larger. In the measured cell, the relaxed fractional coordinates put every atom within 0.02 Å of its measured place."], "notes_on_the_results": {"notes": ["Relaxed YbPO₄: space group I4_1/amd, 12 atoms in the primitive cell, 12.47 Å³ per atom, 5.95 g/cm³", "Neighbours: Yb has 8 O (4 at 2.35 and 4 at 2.40 Å) [distorted YbO₈ triangular dodecahedron]. P has 4 O at 1.56 Å. O has 1 P at 1.56 Å and 2 Yb at 2.35 and 2.40 Å. The shortest Yb–Yb distance is 3.82 Å.", "Formation energy: −2.527 eV per atom, from fcc Yb (space group Fm-3m), black P (space group Cmce; measured enthalpies start from red P or else from white P, which lies higher) and O₂ molecules.", "Magnetism: ferromagnetic, with a net moment of 1.00 μB per formula unit (μ₀M = 0.156 T). The moments within atomic spheres, whose radii are about 0.4 of each atom's shortest bond and so grow with it, are Yb 0.79, O 0.04 μB.", "This is the lowest state found from 12 collinear starts. On the structure relaxed from parallel spins, rougher runs with fewer k-points give the states these energies in meV per Yb, by the share of Yb–Yb pairs that are opposed: parallel, 0; 1/4 at 3.82 Å, 1/4 at 5.75 Å and half at 5.82 Å, +10.9; 1/4 at 3.82 Å, 3/4 at 5.75 Å and half at 5.82 Å, +19.5; half at 3.82 Å, half at 5.75 Å and all at 5.82 Å, +21; all at 3.82 Å, all at 5.75 Å and none at 5.82 Å, +46. An order that turns over less often, as with two layers up and two down, or unevenly, as with one spin in four, lies closer to parallel spins, at +10.9 meV per Yb in the rougher runs, but isn't counted as the best other state. The list leaves out further states, from +21 up.", "Band gap (revPBE): none, so it is a metal. The density of states at the Fermi level, averaged over about 0.1 eV, is 1.39 per eV per atom. Its spin polarisation is 100%, in favour of the minority spin. It is a half-metal: the majority spin has a gap of 5.84 eV, with the Fermi level 0.34 eV above the gap's lower edge."]}, "run_times": {"this_calculation": ["revPBE single point, 15 runs: from 2 s (12 atoms, 5×5×5 k-mesh, light settings) to 49 s (24 atoms, 64 k-points, spin-polarised, light settings) on 4 vCPUs (AMD EPYC), summing to 4.2 min.", "revPBE single point (48 atoms, 32 k-points, spin-polarised, light settings): 23 s on 16 vCPUs (AMD EPYC).", "revPBE relaxation, 3 runs (12 atoms, spin-polarised): from 17 s to 54 s (both of those: 256 k-points, 7 steps) on 16 vCPUs, summing to 88 s.", "revPBE single point with band energies (12 atoms, 576 k-points, bands at 146 k-points, spin-polarised): 21 s on 16 vCPUs (Intel Xeon).", "revPBE single point with band energies (12 atoms, 576 k-points, bands at 3 k-points, spin-polarised): 21 s on 4 vCPUs (AMD EPYC).", "Together these used 53 vCPU-minutes."]}}